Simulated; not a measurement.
{"formula": "CaMn2AsN", "space_group": "Cmcm", "property": "altermagnetism and spin splitting", "method": {"name": "r²SCAN", "program": "dft", "known_error": "Its classing of a given order agreed with a second analysis for all 137 antiferromagnets in our tests, so it is as sure as the calculated order and structure."}, "notes": ["The remaining notes are on the crystal's structure and ground state.", "r²SCAN can choose the wrong magnetic order, or give one to a crystal that really has none."], "caution": "The crystal's structure or ground state is in some doubt; see the notes after the results.", "structure": {"cell": {"a": 3.763, "b": 11.662, "c": 7.257}, "sites": [["Ca", "4c", 0, 0.4666, 0.25], ["Mn", "8f", 0, 0.1573, 0.0527], ["As", "4c", 0, 0.7368, 0.25], ["N", "4a", 0, 0, 0]], "relaxed_in": "r²SCAN", "starting_structure": "a calculated one, made by putting other elements into a structure from the Materials Project or the Crystallography Open Database and relaxing it with the learned potential PET-OMat"}, "values": {"is_altermagnet": false, "largest_spin_moment_within_a_sphere_μB": 3.11, "best_other_order_less_best_altermagnet_meV_per_magnetic_atom": -279}, "ground_state": {"method": "r²SCAN", "program": "dft", "energy_above_hull_meV_per_atom": 5, "magnetic_order": "antiferromagnetic"}, "notes_on_the_results": {"notes": ["In the calculated order, spins are opposed in all of the Mn–Mn pairs at 2.86 Å and in all at 2.97 Å. The real crystal's pattern can be another.", "It isn't an altermagnet, since an inversion takes one spin's atoms to the other's, which makes the two spins' bands the same at every k-point. Of the orders that were searched, the best altermagnet lies 279 meV per Mn higher. That compares the best order of each sort on the structure and k-points of the search's rougher runs, and so leaves out what each gains by relaxing.", "The remaining notes are on the crystal's structure and ground state.", "Without a U, the gap in r²SCAN of a compound with moments on an open d shell can be several times too narrow."]}}